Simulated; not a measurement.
{"formula": "C20H24Cl6Sn2", "space_group": "P-1", "property": "relaxed structure and formation energy", "method": {"name": "r²SCAN+rVV10", "program": "dft", "known_error": "On molecular and organic crystals with hydrogen in our tests, none with a Hubbard U, it put 14 formation energies 0.1 eV per atom below their measured enthalpies, and made volumes 5% too small, on average. Its competing phases and elements may have used any of our builds. Put on one zero, their energies agreed within 0.13 meV per atom in nine of ten, but about one magnetic run in fifty ended in another state."}, "notes": ["The values with spin–orbit coupling rest on a further run, with no atom moved. All the others leave it out.", "The hull is built from a list of measured and predicted phases of these elements, in the same method. Most of those were relaxed by a learned potential and then loosely by DFT, which in a few left the potential's cell as it was.", "The formation energy leaves out zero-point energy, which matters with so much hydrogen.", "The cohesive energy is relative to free atoms, and not to free molecules.", "An organic compound can lie far above the hull and still keep, since its bonds change only over high barriers.", "The groups are judged by their atoms' distances, and leave out bonds to metals.", "A label such as C1 counts that element's sites, in the structure's order.", "Our list of phases has no other structure of this formula, so none was compared.", "In a crystal of molecules, the gap in r²SCAN+rVV10 was typically 35 to 45% narrower than by G₀W₀ in our tests."], "caution": "Some of these results are doubtful; see the notes after them.", "structure": {"cell": {"a": 6.505, "b": 10.471, "c": 8.864, "alpha": 89.88, "beta": 80.72, "gamma": 91.51}, "sites": [["Sn", "2i", 0.0715, 0.2826, 0.0878], ["C", "2i", 0.0264, 0.3783, 0.3039], ["C", "2i", 0.0905, 0.9603, 0.5072], ["C", "2i", 0.1723, 0.8767, 0.3909], ["C", "2i", 0.1905, 0.9664, 0.6363], ["C", "2i", 0.2194, 0.4537, 0.3322], ["C", "2i", 0.3452, 0.8044, 0.4018], ["C", "2i", 0.3631, 0.8938, 0.647], ["C", "2i", 0.3659, 0.264, 0.4588], ["C", "2i", 0.4089, 0.3731, 0.3418], ["C", "2i", 0.4445, 0.8117, 0.5296], ["H", "2i", 0.0273, 0.6953, 0.6104], ["H", "2i", 0.1029, 0.5599, 0.7072], ["H", "2i", 0.1036, 0.8684, 0.2881], ["H", "2i", 0.1375, 0.0303, 0.7295], ["H", "2i", 0.1772, 0.5047, 0.4404], ["H", "2i", 0.246, 0.1989, 0.4266], ["H", "2i", 0.2601, 0.5275, 0.2441], ["H", "2i", 0.3026, 0.3025, 0.5712], ["H", "2i", 0.4066, 0.7432, 0.3073], ["H", "2i", 0.469, 0.334, 0.2288], ["H", "2i", 0.4391, 0.9042, 0.7468], ["H", "2i", 0.4661, 0.5641, 0.629], ["Cl", "2i", 0.2292, 0.7493, 0.0205], ["Cl", "2i", 0.2438, 0.09, 0.0554], ["Cl", "2i", 0.2805, 0.4132, 0.9043]], "relaxed_in": "r²SCAN+rVV10", "before_relaxation": {"source": "a measured one from the Crystallography Open Database", "space_group": "P-1", "cell": {"a": 6.665, "b": 8.907, "c": 10.679, "alpha": 90.05, "beta": 90.88, "gamma": 98.07}, "sites": [["Sn", "2i", 0.0836, 0.2842, 0.0806], ["C", "2i", 0.0404, 0.3639, 0.2742], ["C", "2i", 0.0953, 0.9585, 0.5057], ["C", "2i", 0.168, 0.8815, 0.4025], ["C", "2i", 0.1879, 0.9666, 0.6268], ["C", "2i", 0.2252, 0.4478, 0.3337], ["C", "2i", 0.3422, 0.8091, 0.4145], ["C", "2i", 0.3618, 0.8937, 0.6389], ["C", "2i", 0.3714, 0.261, 0.454], ["C", "2i", 0.4053, 0.366, 0.3434], ["C", "2i", 0.4355, 0.8178, 0.5355], ["H", "2i", 0.0071, 0.7232, 0.6744], ["H", "2i", 0.0646, 0.5709, 0.7276], ["H", "2i", 0.0993, 0.879, 0.3258], ["H", "2i", 0.1372, 0.0164, 0.6934], ["H", "2i", 0.1913, 0.477, 0.4175], ["H", "2i", 0.252, 0.1868, 0.4405], ["H", "2i", 0.2635, 0.5403, 0.2868], ["H", "2i", 0.3541, 0.3177, 0.5298], ["H", "2i", 0.3926, 0.7591, 0.348], ["H", "2i", 0.4185, 0.3086, 0.2675], ["H", "2i", 0.4295, 0.8954, 0.7158], ["H", "2i", 0.4721, 0.5626, 0.6441], ["Cl", "2i", 0.2106, 0.7479, 0.0227], ["Cl", "2i", 0.2531, 0.0958, 0.0493], ["Cl", "2i", 0.2825, 0.4118, 0.9021]]}}, "values": {"formation_energy_eV_per_atom": -0.244, "energy_above_hull_meV_per_atom": 88, "cohesive_energy_eV_per_atom": 4.57, "band_gap_eV": 2.42, "gap_is_direct": true, "least_direct_gap_eV": 2.42, "density_g_per_cm3": 1.99, "volume_Å3_per_atom": 11.45, "magnetic_order": "none", "formation_energy_with_spin_orbit_eV_per_atom": -0.244, "band_gap_with_spin_orbit_eV": 2.43, "least_direct_gap_with_spin_orbit_eV": 2.43, "covalent_groups_of_non_metals_per_formula_unit": {"C20H24": 1}, "dimensions_of_bonding": 0, "is_polar": false, "nearest_neighbours_Å": {"C–H": 1.08, "C–C": 1.39, "Sn–C": 2.14, "Sn–Cl": 2.33}, "neighbours": {"Sn": "1 C at 2.14 Å and 3 Cl (2 at 2.33 and 1 at 2.35 Å) [SnCCl₃ tetrahedron, angles 101 to 121°]", "C1": "2 H at 1.09 Å (109° apart), 1 C at 1.52 Å and 1 Sn at 2.14 Å (C–C–Sn 113°)", "C2 and C10": "3 C at 1.39 to 1.50 Å", "C3, C4, C6 and C7": "1 H at 1.08 to 1.09 Å and 2 C at 1.39 to 1.41 Å (C–C–C 121 to 122°)", "C5, C8 and C9": "2 H at 1.09 to 1.10 Å (106 to 107° apart) and 2 C at 1.50 to 1.53 Å (C–C–C 113 to 115°)", "H1, H2, H3, H4, H5, H6, H7, H8, H9, H10, H11 and H12": "1 C at 1.08 to 1.10 Å", "Cl1, Cl2 and Cl3": "1 Sn at 2.33 to 2.35 Å"}, "lowest_mixture_of_other_formulas": [{"formula": "CH4", "space_group": "I-43m", "share_of_atoms": 0.577, "formation_energy_eV_per_atom": -0.258, "structure_is_from": "the Materials Project"}, {"formula": "C", "share_of_atoms": 0.269}, {"formula": "SnCl4", "space_group": "P2_1/c", "share_of_atoms": 0.096, "formation_energy_eV_per_atom": -1.183, "structure_is_from": "the Materials Project"}, {"formula": "SnCl2", "space_group": "Pnma", "share_of_atoms": 0.058, "formation_energy_eV_per_atom": -1.218, "structure_is_from": "the Materials Project"}], "energy_above_that_mixture_meV_per_atom": 88}, "measured": ["The calculation began from the structure of COD 7100809 (Chemical Communications, 2006, doi:10.1039/b515260g)."], "notes_on_the_results": {"notes": ["DFT reaches this structure both by itself and after a learned potential has taken the relaxation's first steps. No distortion of lower symmetry was looked for, except any that an order of spins or orbitals brings, so the crystal may be unstable against one.", "The crystal's relaxation moved far from the starting structure.", "Its volume ends 5% smaller and its cell's b ends 18% longer than in the measured structure from which it began. The calculation leaves out thermal and zero-point expansion.", "The strongest bonds, judged by their lengths, form separate Sn₂C₂₀H₂₄Cl₆ groups, and the shortest contact between those is H–H at 2.35 Å. Between atoms other than H it is C–C at 3.43 Å.", "The formation energy is relative to grey Sn, graphite, H₂ molecules and Cl₂ molecules.", "No moments survive from a start with parallel spins.", "The band gap is direct, at the zone-boundary point k = (0, 0, 0.5). Here k is in the reciprocal axes of the conventional cell."]}, "run_times": {"relaxation_and_ground_state": ["The learned potential PET-MAD, first guess at the structure, which DFT may not use (52 atoms): 59 s on 4 vCPUs (AMD EPYC).", "r²SCAN+rVV10 single point, 3 runs (52 atoms): from 7 s (12 k-points) to 25 s (18 k-points, spin-polarised) on 16 vCPUs (Intel Xeon), summing to 44 s.", "r²SCAN+rVV10 relaxation, 5 runs (52 atoms): from 14 s (18 k-points, 2 steps) to 24 s (72 k-points, 2 steps) on 16 vCPUs, summing to 85 s.", "r²SCAN+rVV10 single point with band energies, 2 runs (52 atoms, 18 k-points): 15 s (bands at 78 k-points) and 21 s (bands at 30 k-points) on 16 vCPUs.", "r²SCAN+rVV10+SOC single point with band energies (52 atoms, 12 k-points, bands at 14 k-points): 13 s on 16 vCPUs (AMD EPYC).", "Together these used 51 vCPU-minutes."]}}